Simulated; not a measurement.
{"formula": "SrMg5In2", "space_group": "Immm", "property": "optical response and colour of a metal", "method": {"name": "r²SCAN", "program": "dft", "known_error": "In our tests on 21 metals, its reflectance near 633 nm missed the measured one by 4 percentage points in the median, but by 19 to 28 in copper, TiN and AuAl₂, and in an earlier test by 38 in VN."}, "notes": ["The spectrum is that of independent particles, without local fields or spin–orbit coupling. The free electrons' damping isn't calculated, but taken as 0.1 eV. The transitions between bands are smeared by 0.1 eV, and their lifetimes, which would smooth peaks and dips, are left out.", "A reflectance is a flat surface's at normal incidence, and the colour is that of its mirror reflection in daylight. They and ε are means over polarisations. The film is free-standing and has that mean ε, and the sunlight is AM1.5G. The sphere is far smaller than the wavelength, and a value for a range is a mean over photon energy.", "The lowest plasmon is taken as the first energy at which ε₁ rises through zero with an ε₂ under 2, or under 5 if that zero is sharp. The strongest peak of energy loss can lie far higher. Over 8 eV ε₁ often grazes zero, so the plasmon can be many eV wide, and another zero could have counted. Its energy hasn't been tested against measurement."], "values": {"unscreened_plasma_energy_of_free_electrons_eV": 4.47, "least_unscreened_plasma_energy_over_polarisations_eV": 4.33, "polarisation_of_plasmon_and_onset": "none, as they are those of the mean ε", "lowest_plasmon_eV": 10.7, "interband_onset_eV": null, "reflectance_percent": {"450 nm": 70, "550 nm": 68, "633 nm": 67, "650 nm": 67}, "permittivity_at_633_nm": {"ε1": -11, "ε2": 29}, "interband_ε2": {"0.5 eV": 39, "0.75 eV": 26, "1 eV": 22, "1.25 eV": 25, "1.5 eV": 34, "2 eV": 28, "3 eV": 11, "5 eV": 1.8}, "plasmonic_quality_−ε1/ε2_at_633_nm": 0.37, "colour_CIELAB": {"L*": 86, "a*": 0, "b*": -2, "C*": 2}, "sunlight_absorbed_by_an_opaque_piece_percent": 35, "daylight_through_a_10_nm_film_percent": 17, "width_of_hyperbolic_range_eV": 0.0, "absorption_of_a_small_sphere_in_water_um2_per_um3": {"400 to 700 nm": 12, "700 to 1350 nm": 4.5}, "mean_interband_ε2_from_800_to_2500_nm": 28}, "structure": {"cell": {"a": 4.559, "b": 8.554, "c": 10.941}, "sites": [["Sr", "2a", 0, 0, 0], ["Mg", "2d", 0.5, 0, 0.5], ["Mg", "8l", 0, 0.1808, 0.3495], ["In", "4j", 0.5, 0, 0.2374]], "relaxed_in": "r²SCAN", "starting_structure": "a calculated one from the Alexandria database"}, "ground_state": {"method": "r²SCAN", "program": "dft", "energy_above_hull_meV_per_atom": 18, "magnetic_order": "none"}, "notes_on_the_results": {"notes": ["The free electrons' plasma energy is 4.47 eV (4.6 along a, 4.5 along b and 4.3 along c). The mean ε₁ first rises through zero at 1.07 eV, but with an ε₂ of 21 that is too damped to count as a plasmon. The lowest zero that is sharp, or has little loss, is the plasmon at 10.70 eV.", "Up to 8 eV, the mean ε₂ of the transitions between bands has a local peak of 39 at 1.7 eV. It is already over 1 at 0.3 eV, the lowest energy that is looked at, so no onset is given. A clear window, in which it stays under 1 just above the plasmon, is looked for only where the plasmon lies under 5 eV.", "At 633 nm, depending on the polarisation, it reflects 67% along a, 69% along b and 63% along c, a contrast of 6 points.", "The absorption of a small sphere of it in water has no strong, clear peak between 0.5 and 5 eV, but rises to 262 μm² per μm³ by 5 eV. The sphere's plasmon needs ε₁ near −3.5 and a small ε₂.", "From 0.75 eV to 1.12 eV, ε₁ is negative for one polarisation and positive for another, and that is the widest of several such stretches. But to count as hyperbolic it has to be larger in size than ε₂ in both, and no such range is 0.05 eV wide. Within that stretch it comes nearest at 0.84 eV, where ε is −23 + 29i along a, −16 + 26i along b and 8.3 + 31i along c."]}, "run_times": {"this_property": ["r²SCAN single point with independent-particle optics (8 atoms, 288 k-points, 144-point k-mesh for the optics, 108 bands, k·p interpolation between the k-points): 62 s on 4 vCPUs (AMD EPYC)."]}}